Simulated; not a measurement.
{"formula": "BaIrZn2Sn", "space_group": "P4/mmm", "property": "relaxed structure and formation energy", "method": {"name": "r²SCAN", "program": "dft", "known_error": "On alloys and other crystals with few anions or none in our tests, it missed measured formation enthalpies by 0.05 eV per atom and volumes by 1.5% on average. Its competing phases and elements may have used any of our builds. Put on one zero, their energies agreed within 0.13 meV per atom in nine of ten, but about one magnetic run in fifty ended in another state."}, "notes": ["A learned potential took the relaxation's first steps, and DFT finished it. No distortion of lower symmetry was looked for, except any that an order of spins or orbitals brings, so the crystal may be unstable against one.", "The values with spin–orbit coupling rest on a further run, with no atom moved. All the others leave it out.", "The hull is built from a list of measured and predicted phases of these elements, in the same method. Most of those were relaxed by a learned potential and then loosely by DFT, which in a few left the potential's cell as it was.", "In our tests the cohesive energies of 22 transition metals missed by 0.4 eV per atom on average, and a compound carries its elements' errors in proportion.", "The states at the Fermi level are averaged over about 0.1 eV.", "The formation energy is relative to bcc Ba, fcc Ir, hcp Zn and grey Sn.", "Our list of phases has no other structure of this formula, so none was compared.", "r²SCAN puts grey tin, the reference for Sn, about 0.1 eV per atom too far below white tin, the metal (against the real difference in Mehl et al., arXiv:2010.07168). So a metal's formation energy can be about 0.1 eV too high for each Sn atom, as our fit to measured intermetallics also finds, with a wide scatter. That changes its energy above the hull only where elemental Sn is a competing phase."], "values": {"formation_energy_eV_per_atom": -0.392, "energy_above_hull_meV_per_atom": 124, "cohesive_energy_eV_per_atom": 3.46, "band_gap_eV": 0.0, "states_at_fermi_level_per_eV_per_atom": 0.58, "unenhanced_sommerfeld_coefficient_mJ_per_K2_per_mol_of_atoms": 1.36, "density_g_per_cm3": 7.79, "volume_Å3_per_atom": 24.7, "magnetic_order": "none", "formation_energy_with_spin_orbit_eV_per_atom": -0.388, "band_gap_with_spin_orbit_eV": 0.0, "states_at_fermi_level_with_spin_orbit_per_eV_per_atom": 0.61, "dimensions_of_bonding": 3, "is_polar": false, "nearest_neighbours_Å": {"Ir–Zn": 2.47, "Ir–Sn": 2.53, "Ba–Sn": 3.49}, "neighbours": {"Ba": "4 Sn at 3.49 Å and 8 Zn at 3.54 Å [cuboctahedron]", "Ir": "4 Zn at 2.47 Å and 2 Sn at 2.53 Å", "Zn": "2 Ir at 2.47 Å (180° apart), 4 Zn at 3.49 Å, 4 Ba at 3.54 Å and 4 Sn at 3.54 Å", "Sn": "2 Ir at 2.53 Å (180° apart) and 4 Ba at 3.49 Å"}, "lowest_mixture_of_other_formulas": [{"formula": "Ir4Zn9", "space_group": "I4/mmm", "share_of_atoms": 0.52, "formation_energy_eV_per_atom": -0.305, "structure_is_from": "our own calculations"}, {"formula": "BaSn", "space_group": "Cmcm", "share_of_atoms": 0.4, "formation_energy_eV_per_atom": -0.846, "structure_is_from": "the Materials Project"}, {"formula": "IrZn", "space_group": "C2/m", "share_of_atoms": 0.08, "formation_energy_eV_per_atom": -0.24, "structure_is_from": "OQMD"}], "energy_above_that_mixture_meV_per_atom": 124}, "structure": {"cell": {"a": 4.94, "c": 5.06}, "sites": [["Ba", "1a", 0, 0, 0], ["Ir", "1d", 0.5, 0.5, 0.5], ["Zn", "2e", 0, 0.5, 0.5], ["Sn", "1c", 0.5, 0.5, 0]], "relaxed_in": "r²SCAN", "before_relaxation": {"source": "a calculated one from the Alexandria database", "space_group": "P4/mmm", "cell": {"a": 4.989, "c": 5.104}, "sites": [["Ba", "1a", 0, 0, 0], ["Ir", "1d", 0.5, 0.5, 0.5], ["Zn", "2e", 0, 0.5, 0.5], ["Sn", "1c", 0.5, 0.5, 0]]}}, "notes_on_the_results": {"notes": ["No lower state came from starting with parallel or opposed spins."]}, "run_times": {"relaxation_and_ground_state": ["The learned potential PET-MAD, first guess at the structure, which DFT may not use (5 atoms): 11 s on 4 vCPUs (Intel Xeon).", "r²SCAN single point, 11 runs: from 6 s (5 atoms, 250 k-points, light settings) to 19 s (10 atoms, 128 k-points, spin-polarised, light settings) on 4 vCPUs, summing to 2.1 min.", "r²SCAN relaxation (5 atoms, 320 k-points, 5 steps): 12 s on 4 vCPUs (AMD EPYC).", "r²SCAN single point with band energies (5 atoms, 360 k-points, bands at 186 k-points): 19 s on 4 vCPUs (Intel Xeon).", "r²SCAN single point with density of states (5 atoms, 216 k-points, 1,728-point k-mesh for the density of states): 23 s on 4 vCPUs (Intel Xeon).", "r²SCAN+SOC single point with density of states (5 atoms, 216 k-points, 1,728-point k-mesh for the density of states): 16 s on 16 vCPUs (AMD EPYC).", "Together these used 17 vCPU-minutes."]}}